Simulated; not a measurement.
{"formula": "LiGa3I4", "space_group": "I4/mmm", "property": "spin–orbit splittings at the band edges", "method": {"name": "r²SCAN with spin–orbit coupling", "program": "dft", "known_error": "In our tests on 11 semiconductors with no atom heavier than tellurium, r²SCAN's split-off energies were typically 5% under the measured ones (in Carrier and Wei, arXiv:cond-mat/0403409), while its gaps are usually too narrow, and its spin splittings have had only one test against measurement (Sakano et al., arXiv:1205.3005)."}, "notes": ["The bands, and so the gap, were made self-consistent with spin–orbit coupling, with no atom moved.", "The crystal has an inversion, which with time reversal keeps every level twofold, so no band's spins are split.", "Coordinates of k are in the reciprocal axes of the conventional cell.", "The remaining notes are on the crystal's structure and ground state.", "The gap of a halide in r²SCAN+rVV10 is typically 25 to 35% too narrow, by our tests."], "values": {"r²SCAN_gap_without_the_coupling_eV": 1.4, "r²SCAN_gap_with_the_coupling_eV": 1.36, "valence_top_at": "zone-boundary point k = (0.5, 0.5, 0)", "conduction_bottom_at": "zone-boundary point k = (0.5, 0.5, 0)", "valence_spin_splitting_meV": 0, "valence_spin_splitting_coefficient_α_eV_Å": 0, "conduction_spin_splitting_meV": 0, "conduction_spin_splitting_coefficient_α_eV_Å": 0}, "structure": {"cell": {"a": 6.417, "c": 12.709}, "sites": [["Li", "2a", 0, 0, 0], ["Ga", "2b", 0, 0, 0.5], ["Ga", "4d", 0, 0.5, 0.25], ["I", "4c", 0, 0.5, 0], ["I", "4e", 0, 0, 0.2341]], "relaxed_in": "r²SCAN+rVV10", "starting_structure": "a calculated one from the Alexandria database"}, "ground_state": {"method": "r²SCAN+rVV10", "program": "dft", "energy_above_hull_meV_per_atom": 117, "magnetic_order": "none"}, "notes_on_the_results": {"notes": ["Without the coupling, neither edge is a threefold level that lies clear of the other bands, so no split-off energy is given."]}, "run_times": {"this_property": ["r²SCAN single point, 2 runs (8 atoms): 7 s (32 k-points) and 21 s (147 k-points) on 4 vCPUs (Intel Xeon).", "r²SCAN single point with band energies, 2 runs (8 atoms, 32 k-points): 11 s (bands at 19 k-points) and 15 s (bands at 40 k-points) on 4 vCPUs (Intel Xeon).", "r²SCAN+SOC single point with band energies (8 atoms, 32 k-points, with a search for the band edges over many further k-points): 17 s on 16 vCPUs (Intel Xeon).", "Together these used 8.1 vCPU-minutes."]}}